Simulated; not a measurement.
{"formula": "Ta3Ru2Rh", "space_group": "P4/mmm", "property": "relaxed structure and formation energy", "method": {"name": "r²SCAN", "program": "dft", "known_error": "On alloys and other crystals with few anions or none in our tests, it missed measured formation enthalpies by 0.05 eV per atom and volumes by 1.5% on average. Its competing phases and elements may have used any of our builds. Put on one zero, their energies agreed within 0.13 meV per atom in nine of ten, but about one magnetic run in fifty ended in another state."}, "notes": ["A learned potential took the relaxation's first steps, and DFT finished it. No distortion of lower symmetry was looked for, except any that an order of spins or orbitals brings, so the crystal may be unstable against one.", "The values with spin–orbit coupling rest on a further run, with no atom moved. All the others leave it out.", "The hull is built from a list of measured and predicted phases of these elements, in the same method. Most of those were relaxed by a learned potential and then loosely by DFT, which in a few left the potential's cell as it was.", "In our tests the cohesive energies of 22 transition metals missed by 0.4 eV per atom on average, and a compound carries its elements' errors in proportion.", "The states at the Fermi level are averaged over about 0.1 eV.", "A label such as Ta1 counts that element's sites, in the structure's order.", "The formation energy is relative to bcc Ta, hcp Ru and fcc Rh.", "Our list of phases has no other structure of this formula, so none was compared."], "structure": {"cell": {"a": 2.995, "c": 10.564}, "sites": [["Ta", "1a", 0, 0, 0], ["Ta", "2g", 0, 0, 0.3258], ["Ru", "2h", 0.5, 0.5, 0.1526], ["Rh", "1d", 0.5, 0.5, 0.5]], "relaxed_in": "r²SCAN", "before_relaxation": {"source": "a calculated one from the Alexandria database", "space_group": "P4/mmm", "cell": {"a": 3.016, "c": 10.627}, "sites": [["Ta", "1a", 0, 0, 0], ["Ta", "2g", 0, 0, 0.3258], ["Ru", "2h", 0.5, 0.5, 0.1542], ["Rh", "1d", 0.5, 0.5, 0.5]]}}, "values": {"formation_energy_eV_per_atom": -0.391, "energy_above_hull_meV_per_atom": 70, "cohesive_energy_eV_per_atom": 7.37, "band_gap_eV": 0.0, "states_at_fermi_level_per_eV_per_atom": 0.62, "unenhanced_sommerfeld_coefficient_mJ_per_K2_per_mol_of_atoms": 1.46, "density_g_per_cm3": 14.86, "volume_Å3_per_atom": 15.79, "magnetic_order": "none", "formation_energy_with_spin_orbit_eV_per_atom": -0.4, "band_gap_with_spin_orbit_eV": 0.0, "states_at_fermi_level_with_spin_orbit_per_eV_per_atom": 0.62, "dimensions_of_bonding": 3, "is_polar": false, "nearest_neighbours_Å": {"Ta–Ru": 2.66, "Ta–Rh": 2.81}, "neighbours": {"Ta1": "8 Ru at 2.66 Å and 6 Ta (4 at 2.99 and 2 at 3.44 Å)", "Ta2": "4 Ru at 2.80 Å, 4 Rh at 2.81 Å and 5 Ta (4 at 2.99 and 1 at 3.44 Å)", "Ru": "8 Ta (4 at 2.66 and 4 at 2.80 Å) and 4 Ru at 2.99 Å", "Rh": "8 Ta at 2.81 Å and 4 Rh at 2.99 Å [cuboctahedron]"}, "shortest_distances_of_other_pairs_Å": {"Ru–Rh": 3.67}, "lowest_mixture_of_other_formulas": [{"formula": "TaRu", "space_group": "P2/m", "share_of_atoms": 0.667, "formation_energy_eV_per_atom": -0.429, "structure_is_from": "our own calculations"}, {"formula": "TaRh2", "space_group": "I4_1/amd", "share_of_atoms": 0.2, "formation_energy_eV_per_atom": -0.633, "structure_is_from": "our own calculations"}, {"formula": "Ta3Rh", "space_group": "Pm-3n", "share_of_atoms": 0.133, "formation_energy_eV_per_atom": -0.364, "structure_is_by_analogy": true}], "energy_above_that_mixture_meV_per_atom": 70}, "notes_on_the_results": {"notes": ["No lower state came from starting with parallel or opposed spins."]}, "run_times": {"relaxation_and_ground_state": ["The learned potential PET-MAD, first guess at the structure, which DFT may not use (6 atoms): 11 s on 4 vCPUs (Intel Xeon).", "r²SCAN single point, 12 runs: from 7 s (6 atoms, 400 k-points, light settings) to 31 s (12 atoms, 200 k-points, spin-polarised, light settings) on 4 vCPUs (AMD EPYC), summing to 3.0 min.", "r²SCAN relaxation (6 atoms, 392 k-points, 8 steps): 18 s on 4 vCPUs (AMD EPYC).", "r²SCAN relaxation (6 atoms, 972 k-points, 4 steps): 9 s on 16 vCPUs (AMD EPYC).", "r²SCAN single point with band energies (6 atoms, 486 k-points, bands at 241 k-points): 22 s on 4 vCPUs (AMD EPYC).", "r²SCAN single point with density of states (6 atoms, 200 k-points, 1,600-point k-mesh for the density of states): 14 s on 4 vCPUs (AMD EPYC).", "r²SCAN+SOC single point with density of states (6 atoms, 200 k-points, 1,600-point k-mesh for the density of states): 14 s on 16 vCPUs (AMD EPYC).", "Together these used 22 vCPU-minutes."]}}